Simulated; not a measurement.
{"formula": "RbAgMnSe2", "space_group": "Cmme", "property": "refractive index and optical absorption", "method": {"name": "r²SCAN+rVV10 by independent particles, moved to HSE06's gap, without excitons, local fields, phonons or spin–orbit coupling", "program": "dft", "known_error": "We have no test on magnets, and in our tests on 54 other crystals with direct gaps over 1.2 eV, it missed the refractive index measured below the gap by 3% on average."}, "notes": ["In a magnet one shift for all transitions is crude, and those within an ion's own shell, which colour many such crystals, are missing.", "The onsets share the error of HSE06's gap. In our tests on eight chalcogenides of divalent manganese, HSE06 missed the measured gap by 0.3 eV on average, and was about 1 eV too narrow in the one oxide.", "The remaining notes are on the crystal's structure and ground state.", "Without a U, the gap in r²SCAN+rVV10 of a compound with moments on an open d shell can be several times too narrow.", "r²SCAN+rVV10 can choose the wrong magnetic order, or give one to a crystal that really has none."], "values": {"refractive_index_at_long_wavelengths": 2.36, "electronic_permittivity": 5.57, "refractive_index_at_589_nm": 2.56, "refractive_index_at_589_nm_by_polarisation": {"along a": 2.66, "along b": 2.48, "along c": 2.54}, "birefringence_at_long_wavelengths": 0.1, "birefringence_at_589_nm": 0.178, "abbe_number": null, "onset_of_direct_absorption_at_1_per_μm_eV": 2.75, "onset_above_band_gap_eV": 0.06, "onset_of_direct_absorption_at_10_per_μm_eV": 3.03, "direct_absorption_at_589_nm_per_μm": 0, "efficiency_of_an_ideal_solar_cell_0.5_μm_thick_by_direct_absorption_percent": 7.8}, "structure": {"cell": {"a": 5.983, "b": 14.194, "c": 6.275}, "sites": [["Rb", "4g", 0, 0.25, 0.2306], ["Ag", "4c", 0, 0, 0], ["Mn", "4b", 0.25, 0, 0.5], ["Se", "8m", 0, 0.1139, 0.7016]], "relaxed_in": "r²SCAN+rVV10", "starting_structure": "a calculated one from the Alexandria database"}, "ground_state": {"method": "r²SCAN+rVV10", "program": "dft", "energy_above_hull_meV_per_atom": 10, "magnetic_order": "antiferromagnetic"}, "notes_on_the_results": {"notes": ["Every transition is moved up by 0.55 eV, which makes the least direct gap 2.69 eV, as in HSE06. That is also its band gap.", "The transition across r²SCAN+rVV10's least direct gap is weak: its Kane energy 2|p|²/m is 0.90 eV, as a mean over polarisations (2.7 along a, 0.00 along b and 0.00 along c). The first transition at that point whose mean Kane energy is 1 eV or more lies 0.50 eV higher.", "Some polarisation reaches 1 per μm at 2.72 eV, and at 2.84 eV all of them do, a spread of 0.13 eV. By axis, it is first reached at 2.72 eV along a, 2.75 eV along b and 2.84 eV along c.", "Up to 10 eV, the mean ε₂, smoothed by 0.1 eV, has peaks of 6.2 at 4.7 eV, 7.0 at 6.0 eV and 5.0 at 7.9 eV.", "The mean index rises by 0.2205 from 656 to 486 nm, for an Abbe number of 7.1, which doesn't count, since the crystal absorbs at or near those wavelengths.", "Sunlight (AM1.5G) offers 4.0 mA/cm² above the band gap of 2.69 eV, of which a film 500 nm thick on a mirror, with no reflection at its front, absorbs 3.6. With only the radiative loss of a perfect absorber with that gap, a film's efficiency would be 7.8%."]}, "run_times": {"this_property": ["HSE06 single point with band energies (20 atoms, 24 k-points, bands at 6 k-points, spin-polarised): 2.0 min on 32 vCPUs (Intel Xeon).", "r²SCAN+rVV10 single point with independent-particle optics (20 atoms, 80 k-points, 40-point k-mesh for the optics, 266 bands, k·p interpolation between the k-points, spin-polarised): 3.6 min on 16 vCPUs (Intel Xeon).", "r²SCAN+rVV10 single point with independent-particle optics (20 atoms, 80 k-points, 1 k-point for the optics, 56 empty bands, spin-polarised): 86 s on 16 vCPUs (Intel Xeon).", "Together these used 2.4 vCPU-hours."]}}